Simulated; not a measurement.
{"formula": "Tm5Zr3Ni16As12", "space_group": "P-62m", "property": "orbital make-up of the electronic states", "method": {"name": "r²SCAN, with Löwdin's projections of the states", "program": "our DFT code", "known_error": "In our tests on 61 crystals, our DFT code and VASP agreed within 0.05 eV on a centre and 1 point on a share nine times in ten, but another choice of orbitals often changes a share by 10 to 60% of itself, and typically moves a centre by 0.1 eV, or by 0.3 for an early metal's d and 0.7 for a metal's p."}, "notes": ["Our DFT code projects the states on free atoms' orbitals, made orthogonal by Löwdin's method, and our own script averages over energy, so counts and shares are approximate.", "A shell's centre is the mean energy of the middle 80% of its filled states, over all its element's atoms, and its marks are the means around their 10% and 90% points. Its count includes its share of the bonds, so a formally empty shell has one too.", "Energies are from the Fermi level, and states are counted down to −12 eV, or −17 for Tm 5d, Zr 4d, As 4s and As 4p. A shell may have gaps between its marks, so its centre is a mean and needn't be a level. Weight in a distant band can pull a mark far out, and the centre too.", "Densities of states are of both spins, and are converged to about 5%, except beside narrow peaks and in dips. Those at the Fermi level are averaged over about 0.1 eV, so beside a steep edge they take in its tail.", "The rest of the states lies in shells that aren't named, such as most elements' outer s, or in no orbital, as between the atoms. Most metals' empty p shells aren't projected on, so their neighbours' counts and shares take in part of that weight.", "The d shell of Tm is wide enough to take in part of the neighbours' states, so its weight in the filled states and at the Fermi level can be too high.", "The remaining notes are on the crystal's structure and ground state.", "Tm is calculated as trivalent, with its 4f electrons held in the core, so their moment and levels are left out. Its PAW file is pslibrary's, regenerated with an added f projector that was set by agreement with VASP."], "values": {"filled_shells": {"Tm 5d": {"electrons_per_atom": 2.3, "centre_eV": null, "lower_mark_eV": null, "upper_mark_eV": -0.6}, "Zr 4d": {"electrons_per_atom": 3.3, "centre_eV": -3.15, "lower_mark_eV": -8.2, "upper_mark_eV": -0.6}, "Ni 3d": {"electrons_per_atom": 8.9, "centre_eV": -2.14, "lower_mark_eV": -3.9, "upper_mark_eV": -0.9}, "As 4s": {"electrons_per_atom": 1.5, "centre_eV": -12.51, "lower_mark_eV": -13.2, "upper_mark_eV": -9.5}, "As 4p": {"electrons_per_atom": 3.9, "centre_eV": -4.79, "lower_mark_eV": -6.7, "upper_mark_eV": -1.8}}, "states_at_the_fermi_level_per_eV_per_atom": 0.49, "mean_states_per_eV_per_atom_in_ranges_from_the_fermi_level": {"−1.5 to 0 eV": 0.83, "−0.3 to 0 eV": 0.47, "0 to 0.3 eV": 0.53, "0 to 1.5 eV": 0.34}, "shares_at_the_fermi_level_percent": {"Ni 3d": 57, "As 4p": 18, "Zr 4d": 12, "Tm 5d": 9, "As 4s": 1, "the rest": 4}, "states_at_the_fermi_level_per_eV_per_atom_of_its_element": {"Tm 5d": 0.31, "Zr 4d": 0.68, "Ni 3d": 0.63, "As 4s": 0.014, "As 4p": 0.26}}, "structure": {"cell": {"a": 12.635, "c": 3.877}, "sites": [["Tm", "2c", "1/3", "2/3", 0], ["Tm", "3g", 0.1836, 0, 0.5], ["Zr", "3f", 0.5645, 0, 0], ["Ni", "1a", 0, 0, 0], ["Ni", "3g", 0.7246, 0, 0.5], ["Ni", "6j", 0.1837, 0.8079, 0], ["Ni", "6k", 0.1214, 0.4845, 0.5], ["As", "3f", 0.355, 0, 0], ["As", "3f", 0.8227, 0, 0], ["As", "6k", 0.1738, 0.6944, 0.5]], "relaxed_in": "r²SCAN", "starting_structure": "a calculated one from the Materials Project"}, "ground_state": {"method": "r²SCAN", "program": "our DFT code", "energy_above_hull_meV_per_atom": 0, "magnetic_order_without_4f_moments": "none"}, "notes_on_the_results": {"notes": ["Part of Tm 5d lies far down, among the s bands, which pull its lower mark down to −9.9 eV, and can pull its centre too, which comes out at −3.39 eV, so neither is given as a value.", "Within 1.5 eV of the Fermi level the density of states, per eV and atom and averaged over about 0.1 eV, is highest (1.75) at the lower end of that range. Within 1.5 eV of the Fermi level it is lowest (0.17) at +0.80 eV."]}, "run_times": {"this_property": ["Our DFT code, r²SCAN single point with density of states (36 atoms, 144 k-points, 612-point k-mesh for the density of states): 9.3 min on 16 vCPUs (Intel Xeon)."]}}